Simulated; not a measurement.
{"formula": "Y4RuPd2", "space_group": "R-3m", "property": "Bader charges", "method": {"name": "r²SCAN, with Bader's analysis of the density", "program": "our DFT code", "known_error": "In our tests on over 100 crystals, our DFT code's and VASP's mean charges of an element differed by 0.01 e in the median, and by about 0.3 e at most, in perchlorates, where our DFT code's match a calculation with all the electrons."}, "notes": ["A Bader charge is not an oxidation state: in a salt it's usually smaller, and in an alloy it also counts how the atoms share the space.", "Our own script averages the atoms' charges, and gives any maximum of the density on a bond between two like atoms of a non-metal or metalloid to those atoms.", "Electrons between the atoms, as in an electride, count as an atom's unless the density has a maximum there."], "values": {"mean_charges_e": {"Y": 1.53, "Ru": -1.85, "Pd": -2.13}, "mean_basin_volumes_Å3": {"Y": 17.2, "Ru": 27.1, "Pd": 34.2}}, "structure": {"cell": {"a": 4.864, "c": 24.065}, "sites": [["Y", "6c", 0, 0, 0.1223], ["Y", "6c", 0, 0, 0.3734], ["Ru", "3a", 0, 0, 0], ["Pd", "6c", 0, 0, 0.2504]], "relaxed_in": "r²SCAN", "starting_structure": "a calculated one from the Alexandria database"}, "ground_state": {"method": "r²SCAN", "program": "our DFT code", "energy_above_hull_meV_per_atom": 62, "magnetic_order": "none"}, "run_times": {"this_property": ["Our DFT code, r²SCAN single point with Bader charges (7 atoms, 500 k-points): 15 s on 4 vCPUs (AMD EPYC)."]}}